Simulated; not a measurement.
{"formula": "HoPtAs", "space_group": "P6_3/mmc", "property": "relaxed structure and formation energy", "method": {"name": "r²SCAN", "program": "our DFT code", "known_error": "On compounds of trivalent lanthanides with 4f in the core in our tests, it missed measured volumes by 1.5% and five formation enthalpies by 0.1 eV per atom on average. Its competing phases and elements may have used any of our builds. Put on one zero, their energies agreed within 0.13 meV per atom in nine of ten, but about one magnetic run in fifty ended in another state."}, "notes": ["A learned potential took the relaxation's first steps, and DFT finished it. No distortion of lower symmetry was looked for, except any that an order of spins or orbitals brings, so the crystal may be unstable against one.", "The values with spin–orbit coupling rest on a further run, with no atom moved. All the others leave it out. In our tests on six compounds, our DFT code and VASP differed by 0.01 eV per atom on average in the coupling's effect on the formation energy. The coupling's change in the states at the Fermi level is from a coarse mesh of k-points, which in our tests left it up to 0.06 per eV per atom off.", "The hull is built from a list of measured and predicted phases of these elements, in the same method. Most of those were relaxed by a learned potential and then loosely by DFT, which in a few left the potential's cell as it was.", "The states at the Fermi level are averaged over about 0.1 eV.", "A label such as Ho1 counts that element's sites, in the structure's order.", "Ho is calculated as trivalent, with its 4f electrons held in the core, so their moment and levels are left out. Its PAW file is pslibrary's, regenerated with an added f projector that was set by agreement with VASP.", "Holding 4f in the core leaves false steps in formation energy from one lanthanide to the next. The energy above the hull mostly cancels these steps. A frozen 4f shell overstates the lanthanides' contraction.", "Its values with spin–orbit coupling are our DFT code's without it, plus the changes that VASP finds in r²SCAN, since our DFT code can't add it with our PAW files that hold 4f electrons in the core."], "caution": "Some of these results are doubtful; see the notes after them.", "values": {"formation_energy_eV_per_atom": -1.382, "energy_above_hull_meV_per_atom": 0, "band_gap_eV": 0.0, "states_at_fermi_level_per_eV_per_atom": 0.21, "unenhanced_sommerfeld_coefficient_mJ_per_K2_per_mol_of_atoms": 0.5, "density_g_per_cm3": 12.16, "volume_Å3_per_atom": 19.8, "magnetic_order_without_4f_moments": "none", "formation_energy_with_spin_orbit_eV_per_atom": -1.358, "band_gap_with_spin_orbit_eV": 0.0, "states_at_fermi_level_with_spin_orbit_per_eV_per_atom": 0.22, "dimensions_of_bonding": 3, "is_polar": false, "nearest_neighbours_Å": {"Pt–As": 2.48, "Ho–Pt": 3.0, "Ho–As": 3.02}, "neighbours": {"Ho1": "6 As at 3.02 Å and 6 Pt at 3.21 Å [HoAs₆ octahedron]", "Ho2": "6 Pt at 3.00 Å and 6 As at 3.19 Å [HoAs₆ trigonal prism]", "Pt": "3 As at 2.48 Å and 6 Ho (3 at 3.00 and 3 at 3.21 Å)", "As": "3 Pt at 2.48 Å and 6 Ho (3 at 3.02 and 3 at 3.19 Å)"}, "shortest_distances_of_other_pairs_Å": {"Pt–Pt": 3.44, "Ho–Ho": 3.78}, "lowest_mixture_of_other_formulas": [{"formula": "HoAs", "space_group": "Fm-3m", "share_of_atoms": 0.476, "formation_energy_eV_per_atom": -1.811, "structure_is_from": "the Materials Project"}, {"formula": "HoPt3", "space_group": "Pm-3m", "share_of_atoms": 0.381, "formation_energy_eV_per_atom": -1.137, "structure_is_from": "the Materials Project"}, {"formula": "PtAs2", "space_group": "Pa-3", "share_of_atoms": 0.143, "formation_energy_eV_per_atom": -0.592, "structure_is_from": "the Materials Project"}], "energy_above_that_mixture_meV_per_atom": -1}, "structure": {"cell": {"a": 4.257, "c": 15.139}, "sites": [["Ho", "2a", 0, 0, 0], ["Ho", "2b", 0, 0, 0.25], ["Pt", "4f", "1/3", "2/3", 0.1362], ["As", "4f", "1/3", "2/3", 0.6159]], "relaxed_in": "r²SCAN", "before_relaxation": {"source": "a calculated one from the Materials Project", "space_group": "P6_3/mmc", "cell": {"a": 4.252, "c": 15.242}, "sites": [["Ho", "2a", 0, 0, 0], ["Ho", "2b", 0, 0, 0.25], ["Pt", "4f", "1/3", "2/3", 0.136], ["As", "4f", "1/3", "2/3", 0.616]]}}, "notes_on_the_results": {"notes": ["Through its 6 As, each Ho shares faces with 2 Ho, edges with 6 Ho and 6 Pt, and corners with 12 Ho (Ho–As–Ho 133°) and 6 Pt. Through its 3 As, Pt shares edges with 6 Ho, and corners with 6 Ho and 6 Pt (Pt–As–Pt 118°).", "The formation energy is relative to hcp Ho (taken without spin, though weak 5d moments would lower that metal by about 20 meV per atom in r²SCAN with 4f frozen), fcc Pt and black As (not its usual form).", "Learned potentials relaxed some other structures of this formula and put them higher, and DFT didn't calculate them, so one may still be lower. The nearest are in space groups Pnma and F-43m, and are estimated to lie about 15 and 70 meV per atom higher.", "The relaxed crystal is itself among the listed phases, one from the Materials Project, and the Materials Project or the COD lists a sample in its space group.", "No lower state came from starting with parallel spins.", "Its electrons could fill whole bands, but these overlap the next by at least 1.37 eV."]}, "run_times": {"relaxation_and_ground_state": ["Our DFT code, r²SCAN single point, 5 runs (12 atoms): from 10 s (192 k-points, light settings) to 32 s (576 k-points) on 4 vCPUs (AMD EPYC), summing to 95 s.", "Our DFT code, r²SCAN relaxation (12 atoms, 243 k-points, 5 steps): 12 s on 16 vCPUs (AMD EPYC).", "Our DFT code, r²SCAN single point with band energies (12 atoms, 243 k-points, bands at 108 k-points): 14 s on 16 vCPUs (AMD EPYC)."]}}